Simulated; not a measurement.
{"formula": "Sr8Au2N", "space_group": "C2/m", "property": "Mössbauer parameters", "of": {"nucleus": "197Au"}, "method": {"name": "r²SCAN+rVV10", "program": "dft", "known_error": "Those of linear gold(I) were 11 to 38% too small, and those of square-planar gold(III) up to 1.9 mm/s off, most of all where the measured one is near zero. These runs use the DFT code's usual PAW data, as the ground state did."}, "notes": ["The hyperfine field rests on the calculated magnetic order, leaves out its orbital and dipolar parts, which can be as large, and isn't given as a value. It has hardly been tested at this nucleus, and may be several times off.", "Spin–orbit coupling is left out, which can move the gradients at and beside Au. In our tests it moved some heavy elements' by next to nothing, and Bi's in Bi₂Se₃ by over half.", "The gradients are those of the magnetic state, whose order, uneven filling of the orbitals or slight distortion can give a site a gradient or an asymmetry that the structure's symmetry forbids.", "The line was fitted to shifts from −1.47 to +2.45 mm/s, so one outside that range may be further off."], "caution": "The crystal's structure or ground state is in some doubt; see the notes after the results.", "structure": {"cell": {"a": 14.392, "b": 7.476, "c": 7.945, "beta": 90.05}, "sites": [["Sr", "4i", 0.1843, 0, 0.096], ["Sr", "4i", 0.3028, 0, 0.5925], ["Sr", "8j", 0.034, 0.2343, 0.7732], ["Au", "4i", 0.1029, 0, 0.4612], ["N", "2a", 0, 0, 0]], "relaxed_in": "r²SCAN+rVV10", "starting_structure": "a calculated one from the Alexandria database"}, "values": {"sites": {"Au": {"isomer_shift_mm_per_s": null, "quadrupole_splitting_mm_per_s": 1.67, "Vzz_1e21_V_per_m2": 15.5, "asymmetry": 0.26, "Vzz_axis": "at 85° to its shortest bond (to Au)", "contact_hyperfine_field_T": null}}}, "ground_state": {"method": "r²SCAN+rVV10", "program": "dft", "energy_above_hull_meV_per_atom": 71, "magnetic_order": "ferromagnetic", "kind_of_order_is_decided_in_this_method": false}, "notes_on_the_results": {"notes": ["The parameters are for atoms at rest. Velocities are for the γ ray of 77.3 keV. The splitting has the sign of eQVzz, for the ground level's tabulated quadrupole moment Q of +547 mb (Stone, IAEA, INDC(NDS)-0833, 2021).", "At Au the isomer shift comes out as +7.12 mm/s.", "At Au the calculation gives a contact hyperfine field of +33.4 T, counted as positive along the crystal's net spin moment.", "The isomer shift is against a source in Pt, from the density at the nucleus by a straight line that is fitted to the measured shifts of 12 sites. It misses those by nearly a fifth of their range, so the shift isn't given as a value.", "The remaining notes are on the crystal's structure and ground state.", "The magnetic order is undecided, since no order with opposed spins was tried. DFT often gives a metal weak moments that the real one lacks, so this one's may not be real."]}, "run_times": {"this_property": ["r²SCAN+rVV10 single point with electric field gradients (11 atoms, 486 k-points, spin-polarised): 4.4 min on 16 vCPUs (Intel Xeon).", "r²SCAN+rVV10 single point with electric field gradients on a coarser k-mesh as a check (11 atoms, 240 k-points, spin-polarised): 3.0 min on 16 vCPUs (Intel Xeon).", "Together these used 2.0 vCPU-hours."]}}